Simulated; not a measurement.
{"step": "CH3CH2CH2C* → CH3CH2CHC* + H*", "face": "Rh(100)", "about": "Part of a network of reactions for the thermal atomic layer deposition of Rh on itself. The slab was cut from the crystal at rev-vdW-DF2's lattice (a = 3.811 Å), and is 7.6 Å thick, with its lowest 60% of atoms held. In rev-vdW-DF2 its surface energy is 14% above that of the lowest face that was tried, (111). In rev-vdW-DF2's tests of this slab with Cl, CO and an adatom, a finer k-mesh than the energies' moved an energy of adsorption by up to 0.01 eV (0.6%), a wider cell (where the site was the same) by 0.007 eV (0.4%), and more held layers by 0.02 eV (1.1%), where the percentages are of those energies' mean size.", "method": "Plane-wave PAW DFT in our DFT code. rev-vdW-DF2 made the structures and vibrations, from starts that learned potentials proposed, and r²SCAN+rVV10, optB88-vdW and RPBE are single points on those structures. optB88-vdW is close kin to rev-vdW-DF2, so their agreement shows little, and RPBE has no dispersion, so it binds large fragments too weakly. A star marks what is adsorbed. Each fragment is alone in its cell on a clean face, where a film that grows is crowded and rough. Energies are electronic, with no zero-point energy unless they say so. The slab is Rh80, with its lowest 48 atoms held, in a cell of 1.16 nm² by 25 Å, with a dipole correction. Its k-mesh is 2×2 shifted for structures and 3×3 for energies, which are extrapolated from a Gaussian smearing of 0.2 eV. Each energy had a search for lower electronic states. rev-vdW-DF2's also tested for a magnet, and the other methods have spin only where it found one. Wavenumbers are with the slab held still, so by the reduced mass the stretch of a bond to one of its atoms is too low, by up to about half where that atom is much the lighter. Reactants and products are each at their lowest found, and apart, from runs that aren't among those timed here. Atoms count as bonded within 1.22 times the sum of their covalent radii plus 0.1 Å, and hollows of different stacking aren't told apart.", "search": "The learned potential PET-MAD began 18 scans and 40 guesses with the bonds half made, and refined the lowest, which it also tried at 24 other places. Another learned potential climbed from 32 copies of the lowest tops. DFT tried 3 of the lowest paths, and a lower one may exist. Moves between sites and conformers are taken to be faster than the step. One calculator jumped between all these structures, which is the likely cause of any warning on its trajectory's energy.", "known_errors": ["Against 15 barriers of small molecules on Ru, Rh, Ir and NiAl, derived from measurements (three are those of functionals that match molecular beams, one of them RPBE), the mean absolute error was 0.41 eV (46% of the mean size) in rev-vdW-DF2, 0.50 (55%) in r²SCAN+rVV10, 0.35 (39%) in optB88-vdW and 0.16 (18%) in RPBE. On average rev-vdW-DF2 put the 7 from the gas 0.56 eV (77%) too low, the 5 splittings on the surface 0.29 eV (31%) too low and the 3 recombinations 0.28 eV (22%) too high. In rev-vdW-DF2, 29 differences between them of over 0.2 eV (0.87 on average) were 58% off, and 86% had the right sign. So rev-vdW-DF2 missed our pass mark (0.2 eV and 25%, with differences under 50% off and 85% right in sign). RPBE met it. Trends between faces are barely tested. No measured case had a halogen, a precursor or a large ligand, or was on Mo or a silicide.", "A random 162 steps were searched again on PET-MAD alone, about three times as hard and from another seed. In rev-vdW-DF2 its top was over 0.1 eV lower (about 14% of a typical barrier) in 24, and that much higher in 11. Only 10 of the lower ones were converged saddles that lead to the products, and those were at most 0.5 eV lower.", "As a test of the program alone, VASP made r²SCAN+rVV10 single points on the same structures for 1099 steps of smaller fragments without spin. Its barriers differed from our DFT code's by a mean 0.004 eV (0.6% of their mean size), and by at most 0.03."], "outcome": "The top is a saddle that was converged on DFT's forces, with a negative curvature along its mode. DFT relaxations from its two sides gave the structures before and after it. Those could stop at 0.05 eV/Å, so either may be a shelf and no true minimum.", "top_above_the_reactants_eV": {"rev-vdW-DF2": 0.59, "r²SCAN+rVV10": 0.58, "optB88-vdW": 0.66, "RPBE": 0.63, "range": "0.08 eV, 13% of their mean size (0.08 eV without RPBE)"}, "reaction_energy_eV": {"rev-vdW-DF2": 0.0, "r²SCAN+rVV10": -0.06, "optB88-vdW": 0.05, "RPBE": 0.12, "range": "0.18 eV, of values near zero (0.11 eV without RPBE)", "signs": "differ"}, "rates": {"about": "By transition-state theory, at kT/h over the highest in free energy of the top and the two sides, with no tunnelling, diffusion or count of equivalent paths. Where two fragments meet, a constant is per site, and is to be multiplied by both coverages. The adsorbate's atoms vibrate harmonically on a rigid slab, with imaginary modes and those under 50 cm⁻¹ raised to that, which understates the entropy of what is loosely bound.", "°C": [200, 300, 400], "forward": {"rev-vdW-DF2_zero_point_change_to_the_top_eV": -0.13, "rev-vdW-DF2_prefactor_over_the_top_at_300_°C_per_s": "1.2e+13", "log10_rate_constant_per_s": {"rev-vdW-DF2": [8.1, 9.0, 9.7], "r²SCAN+rVV10": [8.2, 9.1, 9.8], "optB88-vdW": [7.4, 8.5, 9.2], "RPBE": [7.7, 8.7, 9.4], "range": [0.8, 0.6, 0.6], "range_without_RPBE": [0.8, 0.6, 0.6]}}, "backward": {"rev-vdW-DF2_zero_point_change_to_the_top_eV": 0.02, "rev-vdW-DF2_prefactor_over_the_top_at_300_°C_per_s": "1.0e+13", "log10_rate_constant_per_s": {"rev-vdW-DF2": [6.5, 7.7, 8.5], "r²SCAN+rVV10": [5.9, 7.2, 8.1], "optB88-vdW": [6.4, 7.6, 8.4], "RPBE": [7.4, 8.4, 9.1], "range": [1.5, 1.2, 1.0], "range_without_RPBE": [0.6, 0.5, 0.4]}}}, "in_rev-vdW-DF2": {"apart": {"CH3CH2CH2C*": "C to 4 Rh", "CH3CH2CHC*": "C to 4 Rh; C to 1 Rh", "H*": "H to 2 Rh"}, "along_the_path": {"before": {"eV_against_the_top_on_the_structures_mesh": -0.54, "parting_C2–H3_Å": 1.11, "bonded": "C to 4 Rh"}, "top": {"eV_against_the_top_on_the_structures_mesh": 0.0, "parting_C2–H3_Å": 1.61, "bonded": "C to 4 Rh; C to 1 Rh; H to 1 Rh"}, "after": {"eV_against_the_top_on_the_structures_mesh": -0.58, "parting_C2–H3_Å": 2.69, "bonded": "C to 4 Rh; C to 1 Rh; H to 2 Rh"}}, "at_the_top": {"bonds_to_the_slab_Å": {"C1–Rh(s)": [2.1, 2.1, 2.12, 2.12], "C2–Rh(s)": [2.27], "H3–Rh(s)": [1.63]}, "own_bonds_Å": {"C1–C2": 1.45, "C2–C5": 1.52, "C5–C8": 1.52}, "bader_charge_e": -0.31, "bader_charges_e": {"C1": -0.41, "C2": -0.04, "C5": 0.06, "C8": 0.03}, "work_function_eV": {"clean": 5.37, "with_it": 4.77}, "d_band_centre_of_the_bonded_atoms_when_clean_eV": -1.69, "largest_move_of_a_slab_atom_Å": 0.21, "wavenumbers_cm-1": "799i 48 52 115 186 228 261 329 355 450 510 535 761 855 988 1021 1060 1073 1147 1224 1262 1320 1360 1397 1442 1443 1867 2883 2924 2928 2965 2991 3016", "structure_Å": "C1 0.00 0.00 0.98; C2 -0.57 -0.60 2.17; H3 -1.51 -1.84 1.76; H4 0.09 -1.31 2.70; C5 -1.48 0.18 3.10; H6 -0.81 0.73 3.79; H7 -2.02 0.95 2.51; C8 -2.46 -0.68 3.89; H9 -3.03 -0.07 4.60; H10 -1.95 -1.47 4.45; H11 -3.18 -1.16 3.20; Rh(s) -1.32 1.36 0.03; Rh(s) -1.38 -1.37 0.20; Rh(s) 1.34 1.34 0.08; Rh(s) 1.36 -1.32 0.03"}}, "run_times": ["a search for a fragment's poses with the learned potential PET-MAD (91 atoms): 740 s on 16 vCPUs (AMD EPYC).", "a search for a step's saddles with the learned potential PET-MAD (91 atoms): 1,479 s on 16 vCPUs (AMD EPYC).", "rev-vdW-DF2 search for a saddle and its ends in our DFT code, with the learned potential PET-MAD choosing the steps (91 atoms): 904 s on 16 vCPUs (AMD EPYC).", "rev-vdW-DF2 relaxation of a slab in our DFT code (80 atoms): 67 s on 16 vCPUs (Intel Xeon).", "rev-vdW-DF2 single point on a slab in our DFT code, with a search for lower electronic states, 3 runs (80 to 91 atoms): 36 to 550 s each on 16 vCPUs (AMD EPYC, Intel Xeon).", "r²SCAN+rVV10 single point on a slab in our DFT code, with a search for lower electronic states, 2 runs (80 to 91 atoms): 157 to 297 s each on 16 vCPUs (AMD EPYC).", "optB88-vdW single point on a slab in our DFT code, with a search for lower electronic states, 2 runs (80 to 91 atoms): 104 to 129 s each on 16 vCPUs (Intel Xeon).", "RPBE single point on a slab in our DFT code, with a search for lower electronic states, 2 runs (80 to 91 atoms): 44 to 153 s each on 16 vCPUs (AMD EPYC, Intel Xeon).", "searches for saddles and their ends with a learned potential, and not DFT (91 atoms): 32 s on one shared H100.", "rev-vdW-DF2 force constants of an adsorbate by finite differences in our DFT code, 2 runs (91 atoms): 726 to 742 s each on 16 vCPUs (AMD EPYC)."]}